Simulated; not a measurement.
{"formula": "Eu5Zr3S12", "space_group": "P-62m", "property": "vacancy", "of": {"defect": "Eu vacancy", "charge": 0}, "method": {"name": "r²SCAN supercell, relaxed in a fixed cell", "program": "dft", "known_error": "In 25 pure metals the vacancy's energy was 0.3 eV from the measured one on average and up to 1.1 eV off; no alloy or metallic compound was checked, and of magnetic compounds only two oxides, whose O vacancies were 0.3 and 0.9 eV too high."}, "notes": ["An element's sites are numbered in the order in which the structure lists them.", "The remaining notes are on the crystal's structure and ground state.", "r²SCAN can make the volume of a compound of divalent Eu 5% too small.", "r²SCAN can choose the wrong magnetic order in a metal."], "caution": "Some of these results are doubtful; see the notes after them.", "values": {"formation_energy_with_its_atom_put_in_its_element_eV": null, "element_as": null, "change_of_net_moment_muB": null}, "structure": {"cell": {"a": 11.714, "c": 3.915}, "sites": [["Eu", "2c", "1/3", "2/3", 0], ["Eu", "3f", 0.2866, 0, 0], ["Zr", "3g", 0.6745, 0, 0.5], ["S", "3f", 0.5327, 0, 0], ["S", "3f", 0.8221, 0, 0], ["S", "6k", 0.196, 0.4477, 0.5]], "relaxed_in": "r²SCAN", "starting_structure": "a calculated one from the Materials Project"}, "ground_state": {"method": "r²SCAN", "program": "dft", "energy_above_hull_meV_per_atom": 0, "magnetic_order": "ferromagnetic", "kind_of_order_is_decided_in_this_method": false}, "notes_on_the_results": {"notes": ["Those differ slightly, which adds to the error of any difference between the runs, and can by itself fail a check.", "Its energy isn't settled. It seems to shift the Fermi level of so small a supercell, which can make its energy far too high. In a supercell of 60 atoms that repeats every 11.7 Å, the calculation gave 6.79 eV for the vacancy on Eu2, against distorted bcc Eu (space group Cmme, antiferromagnetic in r²SCAN). The vacancy is set against the supercell relaxed without it, which lies 0.03 eV under the undistorted crystal. The cell's net moment changed by −8.97 μB. A lone vacancy's energy in this crystal may be very different, so nothing here counts as a value. A learned potential (PET-OMat) gave DFT its first guess.", "The remaining notes are on the crystal's structure and ground state.", "The magnetic order is undecided, since the lowest states are too close to rank with confidence.", "A non-collinear magnetic order, of which none was calculated, is likely to be lower.", "r²SCAN puts europium's filled 4f states too high, which often closes a gap, and then makes its magnetic order unreliable. In that functional the crystal's electrons nearly fill whole bands, so the real one may well be a semiconductor."]}, "run_times": {"this_property": ["The learned potential PET-OMat, relaxations of a supercell with a vacancy (59 atoms, 2 defect positions): 37 s on 16 vCPUs (AMD EPYC).", "r²SCAN relaxation in a fixed cell, 4 runs (3×3×3 k-mesh, spin-polarised): from 2.4 min (59 atoms, 4 steps) to 6.5 min (59 atoms, 7 steps) on 16 vCPUs (AMD EPYC), summing to 14 min.", "r²SCAN single point (20 atoms, 375 k-points, spin-polarised): 3.1 min on 16 vCPUs (AMD EPYC).", "r²SCAN single point (20 atoms, 81 k-points, spin-polarised): 4.0 min on 4 vCPUs (AMD EPYC).", "r²SCAN single point, 5 runs (spin-polarised): from 1.7 min (59 atoms, 3×3×3 k-mesh) to 5.3 min (60 atoms, 5×5×5 k-mesh) on 16 vCPUs, summing to 17 min.", "Together these used 9.6 vCPU-hours.", "Its runs, timed or not, include those on the perfect crystal, but not any shared ones behind its element's energy."]}}